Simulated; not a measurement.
{"formula": "K2PbUO6", "space_group": "Fm-3m", "property": "orbital make-up of the electronic states", "method": {"name": "r²SCAN, with Löwdin's projections of the states", "program": "our DFT code", "known_error": "In our tests on 61 crystals, our DFT code and VASP agreed within 0.05 eV on a centre and 1 point on a share nine times in ten, but another choice of orbitals often changes a share by 10 to 60% of itself, and typically moves a centre by 0.1 eV, or by 0.3 for an early metal's d and 0.7 for a metal's p."}, "notes": ["Our DFT code projects the states on free atoms' orbitals, made orthogonal by Löwdin's method, and our own script averages over energy, so counts and shares are approximate.", "A shell's centre is the mean energy of the middle 80% of its filled states, over all its element's atoms, and its marks are the means around their 10% and 90% points. Its count includes its share of the bonds, so a formally empty shell has one too.", "What a shell has below the lowest energy that is counted, as in the 2s bands of N, O and F, is left out, so its count can be short.", "Energies are from the valence-band top, and states are counted down to −12 eV, or −17 for K 3p and Pb 6s. A shell may have gaps between its marks, so its centre is a mean and needn't be a level. Weight in a distant band can pull a mark far out, and the centre too.", "In reality the 5f states of U are much changed by spin–orbit coupling and by correlation, which are left out, so their figures are only a rough guide.", "The shares of the highest filled and the lowest empty state are means over any states that are degenerate with them. Those within 0.3 eV can differ, since a flatter band nearby can outweigh that state.", "The rest of the states lies in shells that aren't named, such as most elements' outer s, or in no orbital, as between the atoms. Most metals' empty p shells aren't projected on, so their neighbours' counts and shares take in part of that weight.", "The d shell of U is wide enough to take in part of the neighbours' states, so its weight in the filled states can be too high.", "These states are calculated without spin–orbit coupling, which would split Pb 6p.", "The remaining notes are on the crystal's structure and ground state.", "Where empty 5f levels set the gap, that in r²SCAN can be far narrower than a hybrid functional's, and we haven't tested it against measurement.", "With spin–orbit coupling a gap in r²SCAN is usually too narrow, so it needn't be nearer the real one than the gap without."], "values": {"filled_shells": {"K 3p": {"electrons_per_atom": 6.0, "centre_eV": -11.56, "lower_mark_eV": -11.6, "upper_mark_eV": -11.5}, "Pb 6s": {"electrons_per_atom": 1.0, "centre_eV": -6.85, "lower_mark_eV": -11.5, "upper_mark_eV": -4.7}, "Pb 6p": {"electrons_per_atom": 0.9, "centre_eV": -3.41, "lower_mark_eV": -4.4, "upper_mark_eV": -1.6}, "U 6d": {"electrons_per_atom": 1.8, "centre_eV": -2.86, "lower_mark_eV": -4.7, "upper_mark_eV": -2.2}, "U 5f": {"electrons_per_atom": 2.5, "centre_eV": -1.87, "lower_mark_eV": -3.1, "upper_mark_eV": -1.0}, "O 2p": {"electrons_per_atom": 4.7, "centre_eV": -1.77, "lower_mark_eV": -3.8, "upper_mark_eV": -0.3}}, "shares_within_0.3_eV_of_the_valence_band_top_percent": {"O 2p": 90, "U 5f": 4, "the rest": 6}, "shares_within_0.3_eV_of_the_conduction_band_bottom_percent": {"U 5f": 75, "Pb 6s": 10, "O 2p": 9, "U 6d": 1, "the rest": 5}, "shares_of_the_highest_filled_state_percent": {"O 2p": 83, "U 5f": 8, "the rest": 9}, "shares_of_the_lowest_empty_state_percent": {"U 5f": 63, "O 2p": 15, "Pb 6s": 15, "the rest": 8}}, "structure": {"cell": {"a": 8.482}, "sites": [["K", "8c", 0.25, 0.25, 0.25], ["Pb", "4a", 0, 0, 0], ["U", "4b", 0.5, 0.5, 0.5], ["O", "24e", 0.2561, 0, 0]], "relaxed_in": "r²SCAN", "starting_structure": "a calculated one from the Alexandria database"}, "ground_state": {"method": "r²SCAN", "program": "our DFT code", "energy_above_hull_meV_per_atom": 0, "magnetic_order": "none"}, "notes_on_the_results": {"notes": ["The highest energy at which K 3p holds most of the states is −11.46 eV, and the next band begins 3.90 eV above that."]}, "run_times": {"this_property": ["Our DFT code, r²SCAN single point with density of states (10 atoms, 5×5×5 k-mesh, 12×12×12 k-mesh for the density of states): 5 s on 16 vCPUs (AMD EPYC)."]}}